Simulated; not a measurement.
{"formula": "CrMnAlB2", "space_group": "Amm2", "property": "relaxed structure and formation energy", "method": {"name": "r²SCAN", "program": "dft", "known_error": "On magnetic metals in our tests, it missed measured formation enthalpies by 0.08 eV per atom and volumes by 2% on average. Its competing phases and elements may have used one too. Put on one zero, their energies agreed within 0.13 meV per atom in nine of ten, but about one magnetic run in fifty ended in another state."}, "notes": ["A learned potential took the relaxation's first steps, and DFT finished it. No distortion of lower symmetry was looked for, except any that an order of spins or orbitals brings, so the crystal may be unstable against one.", "The hull is built from a list of measured and predicted phases of these elements, in the same method. Most of those were relaxed by a learned potential and then loosely by DFT, which in a few left the potential's cell as it was.", "In our tests the cohesive energies of 22 transition metals missed by 0.4 eV per atom on average, and a compound carries its elements' errors in proportion.", "The states at the Fermi level are averaged over about 0.1 eV.", "A label such as B1 counts that element's sites, in the structure's order.", "Our list of phases has no other structure of this formula, so none was compared.", "r²SCAN puts the magnetic metals Cr, Fe and Co too low in energy beside many of their compounds, so one that has been made can seem unstable, most of all where that element is among its competing phases. In our tests, the formation energies of CoSb, Co₂P, Zr₂Co, HfCo₂, FeGe, FeSi and Cr₃Si lay about 0.1 to 0.2 eV per atom above measured ones, but those of Pt's alloys with Cr or Fe (CrPt₃, FePt, FePt₃ and Fe₃Pt) lay about as far below.", "r²SCAN can give a metal moments that are too large, or that the real one lacks, and can choose the wrong order."], "caution": "Some of these results are doubtful; see the notes after them.", "values": {"formation_energy_eV_per_atom": -0.388, "energy_above_hull_meV_per_atom": 7, "cohesive_energy_eV_per_atom": 4.93, "band_gap_eV": 0.0, "states_at_fermi_level_per_eV_per_atom": 0.39, "unenhanced_sommerfeld_coefficient_mJ_per_K2_per_mol_of_atoms": 0.92, "density_g_per_cm3": 5.5, "volume_Å3_per_atom": 9.39, "magnetic_order": "antiferromagnetic", "kind_of_order_is_decided_in_this_method": true, "net_moment_μB_per_formula_unit": 0.0, "dimensions_of_bonding": 3, "is_polar": true, "nearest_neighbours_Å": {"B–B": 1.75, "Cr–B": 2.16, "Mn–B": 2.17, "Al–B": 2.24}, "neighbours": {"Cr": "6 B (4 at 2.16 and 2 at 2.17 Å), 4 Al at 2.63 Å, 2 Mn at 2.66 Å and 4 Cr (2 at 2.91 and 2 at 2.95 Å)", "Mn": "6 B (4 at 2.17 and 2 at 2.19 Å), 4 Al at 2.63 Å, 2 Cr at 2.66 Å and 4 Mn (2 at 2.91 and 2 at 2.95 Å)", "Al": "2 B at 2.24 and 2.26 Å (180° apart), 4 Mn at 2.63 Å, 4 Cr at 2.63 Å and 4 Al (2 at 2.91 and 2 at 2.95 Å)", "B1": "2 B at 1.75 Å (112° apart), 4 Cr at 2.16 Å, 2 Mn at 2.19 Å and 1 Al at 2.24 Å", "B2": "2 B at 1.75 Å (112° apart), 2 Cr at 2.17 Å, 4 Mn at 2.17 Å and 1 Al at 2.26 Å"}, "lowest_mixture_of_other_formulas": [{"formula": "Cr2AlB2", "space_group": "Cmmm", "share_of_atoms": 0.5, "formation_energy_eV_per_atom": -0.391, "structure_is_from": "the Materials Project"}, {"formula": "Mn2AlB2", "space_group": "Cmmm", "share_of_atoms": 0.5, "formation_energy_eV_per_atom": -0.398, "structure_is_from": "the Materials Project"}], "energy_above_that_mixture_meV_per_atom": 7}, "structure": {"cell": {"a": 2.948, "b": 2.906, "c": 10.958}, "sites": [["Cr", "2a", 0, 0, 0], ["Mn", "2a", 0, 0, 0.2963], ["Al", "2b", 0.5, 0, 0.6484], ["B", "2b", 0.5, 0, 0.444], ["B", "2b", 0.5, 0, 0.855]], "relaxed_in": "r²SCAN", "before_relaxation": {"source": "a calculated one from the Open Quantum Materials Database", "space_group": "Amm2", "cell": {"a": 2.914, "b": 2.893, "c": 10.951}, "sites": [["Cr", "2a", 0, 0, 0], ["Mn", "2a", 0, 0, 0.2923], ["Al", "2b", 0.5, 0, 0.6471], ["B", "2b", 0.5, 0, 0.4417], ["B", "2b", 0.5, 0, 0.8536]]}}, "notes_on_the_results": {"notes": ["The formation energy is relative to antiferromagnetic bcc Cr, antiferromagnetic δ-Mn (lower in r²SCAN than its usual form), fcc Al and α-rhombohedral B.", "The relaxed crystal is itself among the listed phases, one from OQMD.", "In its magnetic order, a distortion strains the crystal by up to 0.2% and shifts atoms by up to 0.01 Å, which is averaged out in the structure that is given."]}, "run_times": {"relaxation_and_ground_state": ["The learned potential PET-OMat, first guess at the structure, which DFT may not use (5 atoms): 9 s on 4 vCPUs (AMD EPYC).", "r²SCAN single point, 21 runs: from 9 s (5 atoms, 1,188 k-points, light settings) to 47 s (5 atoms, 1,080 k-points, spin-polarised, light settings) on 4 vCPUs, summing to 7.1 min.", "r²SCAN single point, 10 runs (spin-polarised): from 10 s (10 atoms, 540 k-points, light settings) to 23 s (20 atoms, 270 k-points, light settings) on 16 vCPUs (AMD EPYC), summing to 2.3 min.", "r²SCAN relaxation (5 atoms, 800 k-points, 6 steps): 18 s on 4 vCPUs (AMD EPYC).", "r²SCAN relaxation, 5 runs (spin-polarised): from 15 s (5 atoms, 768 k-points, 9 steps) to 18 s (10 atoms, 432 k-points, 8 steps) on 16 vCPUs (AMD EPYC), summing to 82 s.", "r²SCAN single point, 2 runs (10 atoms, 560 k-points, spin-polarised, light settings): 11 to 21 s each on 16 vCPUs (AMD EPYC).", "r²SCAN single point, 3 runs (5 atoms, spin-polarised, light settings): from 37 s (1,080 k-points) to 2.4 min (1,120 k-points) on 4 vCPUs (AMD EPYC), summing to 5.1 min.", "r²SCAN single point with band energies (10 atoms, 980 k-points, bands at 612 k-points, spin-polarised): 39 s on 16 vCPUs (AMD EPYC).", "Together these used 2.1 vCPU-hours."]}}